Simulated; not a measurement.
{"formula": "K3TlF4", "space_group": "I4/mmm", "property": "refractive index and optical absorption", "method": {"name": "r²SCAN by independent particles, moved to HSE06's gap, without excitons, local fields, phonons or spin–orbit coupling", "program": "dft", "known_error": "In our tests on 54 crystals with direct gaps over 1.2 eV, it missed the refractive index measured below the gap by 3% on average, while Abbe numbers were about a quarter too high, and absorption near the edge was often only half the measured."}, "notes": ["If p, d or f levels of Tl form a band edge, spin–orbit coupling mixes them, which can shrink the spread between polarisations.", "The onsets share the error of HSE06's gap. In our tests on ten halides of Tl or Pb, HSE06 without spin–orbit coupling missed the measured gap by 0.3 eV on average, either way.", "In our tests on five halides of Tl or Pb, HSE06's gap with the coupling was 0.4 to 1.0 eV narrower than the measured one.", "Coordinates of k are in the reciprocal axes of the conventional cell.", "The remaining notes are on the crystal's structure and ground state.", "Without spin–orbit coupling, the gap in r²SCAN of a halide of Tl or Pb is typically about 10% too narrow.", "With spin–orbit coupling a gap in r²SCAN is usually too narrow, so it needn't be nearer the real one than the gap without."], "caution": "Some of these results are doubtful; see the notes after them.", "values": {"refractive_index_at_long_wavelengths": 1.59, "electronic_permittivity": 2.53, "refractive_index_at_589_nm": 1.62, "refractive_index_at_589_nm_by_polarisation": {"across c": 1.62, "along c": 1.6}, "birefringence_at_long_wavelengths": 0.017, "birefringence_at_589_nm": 0.021, "abbe_number": 32, "onset_of_direct_absorption_at_1_per_μm_eV": 5.38, "onset_above_band_gap_eV": 0.23, "onset_of_direct_absorption_at_10_per_μm_eV": 5.46, "direct_absorption_at_589_nm_per_μm": 0, "efficiency_of_an_ideal_solar_cell_0.5_μm_thick_by_direct_absorption_percent": 0.0}, "structure": {"cell": {"a": 5.39, "c": 10.782}, "sites": [["K", "2a", 0, 0, 0], ["K", "4d", 0, 0.5, 0.25], ["Tl", "2b", 0, 0, 0.5], ["F", "4c", 0, 0.5, 0], ["F", "4e", 0, 0, 0.2429]], "relaxed_in": "r²SCAN", "starting_structure": "a calculated one from the Alexandria database"}, "ground_state": {"method": "r²SCAN", "program": "dft", "energy_above_hull_meV_per_atom": 15, "magnetic_order": "none"}, "notes_on_the_results": {"notes": ["Every transition is moved up by 0.73 eV, which makes the least direct gap 5.38 eV, as in HSE06. The band gap in HSE06 is 5.15 eV, and without phonons nothing is absorbed between the two.", "The transition across r²SCAN's least direct gap, at the zone-boundary point k = (0.5, 0.5, 0), is allowed: its Kane energy 2|p|²/m is 3.23 eV, as a mean over polarisations (4.9 across c and 0.00 along c).", "Some polarisation reaches 1 per μm at 5.38 eV, and at 5.59 eV all of them do, a spread of 0.21 eV. By axis, it is first reached at 5.38 eV across c and 5.59 eV along c.", "Up to 12 eV, the mean ε₂, smoothed by 0.1 eV, has peaks of 3.7 at 5.9 eV, 2.4 at 8.3 eV and 2.4 at 11.2 eV.", "Spin–orbit coupling, which is left out, narrows the least direct gap by 0.71 eV, and may move the onsets by as much."]}, "run_times": {"this_property": ["HSE06 single point with band energies (8 atoms, 32 k-points, bands at 3 k-points): 8 s on 16 vCPUs (Intel Xeon).", "r²SCAN single point with independent-particle optics (8 atoms, 147 k-points, 65 bands, k·p interpolation between the k-points): 25 s on 4 vCPUs (Intel Xeon).", "r²SCAN single point with independent-particle optics (8 atoms, 147 k-points, 1 k-point for the optics, 19 empty bands): 11 s on 4 vCPUs (Intel Xeon).", "Together these used 4.5 vCPU-minutes."]}}